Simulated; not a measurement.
{"kind": "a ferroelectric domain wall's energy and its barrier to moving", "material": "ZnS", "phase": "wurtzite (P6₃mc), whose non-polar parent has flat hexagonal layers. That phase is assumed, and needn't be the stable one, nor switch in practice", "condition": "a bulk crystal strained across its polar axis, by +4% in both directions, with c relaxed, as in a film", "wall": "180° wall on (11-20), the armchair inversion boundary", "method": "Plane-wave PAW DFT at 0 K, with no applied field and no zero-point energy, in our DFT code, whose builds are named with the runs below. The main method is r²SCAN+rVV10, on whose forces the structures were relaxed. The periodic cell has 60 sites and two walls, and is 30 Å long. Its first two vectors are the single domain's, and its third was free, under that domain's own stress, so that the energies are enthalpies. The two domains were joined at a plane and relaxed, from 3 starts. The learned potential PET-MAD then relaxed 15 shaken or shifted copies of one wall, and DFT tried 1 of the other forms that it found. The step is a climbing elastic band of 7 images, on which one wall moves by 1.97 Å to its next like place, everywhere at once. PET-MAD relaxed 4 starting paths, and DFT 2 of them, with steps that the potential proposed. All that was done again in r²SCAN and PBEsol, each from its own relaxed crystal. The values in LDA and HSE06 are single points on the main method's structures, stretched to each one's own lattice, which tend to agree better than separate relaxations would. Our DFT code's energies are on a 3×3×1 k-mesh through Γ, where the relaxations had it shifted, at a cutoff of 360 eV (300 in HSE06). Its search for lower electronic states was on for each of those points, which were closed shells, without spin. A real wall moves far more easily, by small nuclei and with the help of heat.", "numerical_checks": "In a few early wurtzites and PbTiO₃, VASP's wall energies and barriers on the same structures lay within 3% of these. In 19 walls a search three times as wide changed no energy by over 0.1%, and lowered no barrier by over 3.4 mJ/m² (7%). In short cells of 17 wurtzites and PbTiO₃ the RPA's wall energies lay 3 to 14% over r²SCAN's, and its barriers within 9%. In AgI, CuI and CuBr its energies were 25 to 290% higher, and its barriers up to 41%. In nine fluorites its energies lay within 3%, but for the Pbca wall's, which were about 10 mJ/m² (35 to 71%) lower, and its barriers were up to 54% higher. In longer cells GaN's values moved by under 1%, and the energy and barrier of PbTiO₃'s 90° wall by 1.5 and 11%.", "series": ["The 180° wall on (11-20), the armchair inversion boundary, in bulk ZnS that is strained across its polar axis, changing the biaxial strain"], "lab_check": "No measured barrier or binding energy was found, nor any directly measured wall energy, so those are unchecked. The main method met five of six marks on walls' structure and gap, which were set beforehand. At GaN's (10-10) wall one domain's Ga layers lie 7.5 pm along c from the other's N layers, against a measured 8 ± 1 (7% less), and the wall expands by 4.7 pm, against 0 ± 4, which is the miss (1.7% of the planes' spacing; Labat et al., doi:10.1021/acsnano.5b03857). That plane is lower than (11-20), as is seen. The gap there is unchanged within 0.4%, where luminescence suggests a fall of 0.55% (arXiv:1607.04036). That met its mark only barely, so small changes of a gap shouldn't be trusted. In GaN with 31% Sc, the steps between facing columns are 2% larger for the metals, and 15% smaller for N, than those imaged in a film that its authors modelled at that share (arXiv:2312.08645).", "wall_energy_mJ_per_m2": {"r²SCAN+rVV10": 139.4, "r²SCAN": 126.1, "PBEsol": 126.4, "LDA": 146.2, "HSE06": 112.2}, "barrier_to_one_step_mJ_per_m2": {"r²SCAN+rVV10": 105.8, "r²SCAN": 106.2, "PBEsol": 108.3, "LDA": 116.1, "HSE06": 104.0}, "agreement": "The methods agree on the sign of the wall's energy, and span 23% of the largest value. The methods agree on the sign of the barrier, and span 10% of the largest value.", "frame": "The wall lies in the xy plane, with the domain A above it and B below, and a step moves it upwards, so that B grows. From the non-polar parent, A's cations are shifted against its anions towards +x, and B's towards −x, and at a 90° wall both towards +z as well. A row is a line of atoms along x.", "in_r²SCAN+rVV10": {"single_domain": {"lattice_Å": {"a": 3.943, "c": 6.08}, "tensile_stress_GPa": {"a": 5.7, "c": 0.0}, "change_of_polarisation_as_the_wall_passes_by_Berry_phases_µC_per_cm2": 116.5}, "expansion_across_the_wall_pm": 9, "offset_of_A's_cation_lattice_from_B's_along_x_and_y_pm": [97, 0], "rows_across_the_wall": {"columns": "element, height above the wall (Å), shift along x (Å) from the middle of its three anions in the basal plane and the two along c", "rows": ["Zn -6.9 -0.698", "Zn -6.9 -0.698", "Zn -4.9 -0.700", "Zn -4.9 -0.700", "Zn -3.0 -0.694", "Zn -3.0 -0.694", "Zn -1.0 -0.603", "Zn -1.0 -0.603", "Zn 1.0 0.603", "Zn 1.0 0.603", "Zn 3.0 0.694", "Zn 3.0 0.694", "Zn 4.9 0.700", "Zn 4.9 0.700", "Zn 6.9 0.698", "Zn 6.9 0.698"]}, "bonds_and_charges": {"about": "An ion's neighbours are the counter-ions within 1.27 times the mean of its three shortest bonds.", "in_a_domain": {"Zn": {"ions_by_number_of_neighbours": {"4": 2}, "shortest_mean_longest_bond_Å": [2.342, 2.371, 2.382], "least_and_most_Bader_charge": [0.98, 0.98]}, "S": {"least_and_most_Bader_charge": [-0.98, -0.98]}}, "within_2.9_Å_of_the_wall": {"Zn": {"ions_by_number_of_neighbours": {"4": 4}, "shortest_mean_longest_bond_Å": [2.349, 2.376, 2.422], "least_and_most_Bader_charge": [0.98, 0.98]}, "S": {"least_and_most_Bader_charge": [-0.99, -0.99]}}, "the_same_at_the_top_of_the_step": {"Zn": {"ions_by_number_of_neighbours": {"4": 6}, "shortest_mean_longest_bond_Å": [2.328, 2.39, 2.941], "least_and_most_Bader_charge": [0.98, 1.0]}, "S": {"least_and_most_Bader_charge": [-1.03, -0.97]}}}, "step": {"wall's_area_in_the_cell_Å2": 41.5, "images'_energies_meV": [0, 45, 184, 274, 183, 274, 173, 30, 0], "share_of_the_step's_dipole_by_formal_charges": [0.0, 0.05, 0.16, 0.3, 0.49, 0.7, 0.85, 0.96, 1.0], "furthest_move": "Zn, by 0.96 Å", "order": "The cell's 2 moving rows go one after another.", "field_that_would_tilt_every_image_below_the_start_to_first_order_MV_per_cm": 19.0}}, "in_r²SCAN": {"lattice_Å": {"a": 3.959, "c": 6.106}, "tensile_stress_GPa": {"a": 5.6, "c": 0.0}, "change_of_polarisation_as_the_wall_passes_by_Berry_phases_µC_per_cm2": 116.1}, "in_PBEsol": {"lattice_Å": {"a": 3.933, "c": 6.061}, "tensile_stress_GPa": {"a": 5.5, "c": 0.0}, "change_of_polarisation_as_the_wall_passes_by_Berry_phases_µC_per_cm2": 117.5}, "band_edges": {"about": "On the k-mesh, with the potentials lined up in the middles of the domains.", "r²SCAN+rVV10": {"gap_of_a_single_domain_eV": 2.468, "gap_of_the_cell_with_walls_eV": 2.453, "shifts_of_its_valence_and_conduction_edges_eV": [0.03, 0.01]}, "HSE06": {"gap_of_a_single_domain_eV": 3.008, "gap_of_the_cell_with_walls_eV": 2.992, "shifts_of_its_valence_and_conduction_edges_eV": [0.03, 0.01]}}, "structure_in_r²SCAN+rVV10": {"about": "The atoms within 5.5 Å of the plane where the domains were joined, in Å.", "cell": [[6.08, 0.0, 0.0], [0.0, 6.829, 0.0], [-0.001, 3.414, 29.752]], "atoms": ["Zn -0.417 2.169 -4.972", "Zn 2.623 4.434 -4.972", "S 0.281 4.445 -4.966", "S 3.321 2.158 -4.966", "Zn -0.414 5.588 -2.991", "Zn 2.626 1.015 -2.991", "S 0.285 1.030 -3.002", "S 3.325 5.573 -3.002", "Zn -0.413 2.208 -1.072", "Zn 2.627 4.396 -1.071", "S 0.263 4.457 -1.022", "S 3.303 2.147 -1.022", "Zn 0.551 5.622 1.081", "Zn 3.591 0.982 1.081", "S -0.125 1.042 1.031", "S 2.915 5.562 1.032", "Zn 0.553 2.174 3.000", "Zn 3.593 4.430 3.000", "S -0.147 4.445 3.012", "S 2.893 2.159 3.012", "Zn 0.556 5.584 4.983", "Zn 3.596 1.020 4.983", "S -0.143 1.030 4.975", "S 2.897 5.574 4.975"]}, "run_times": ["r²SCAN+rVV10 relaxation of the unit cell in our DFT code, with starts or steps proposed by the learned potential PET-MAD, and its Berry phases, 2 runs (4 atoms): 22 to 28 s each on 8 vCPUs (AMD EPYC).", "r²SCAN+rVV10 relaxations and elastic bands of a clean wall in our DFT code, with starts or steps proposed by the learned potential PET-MAD (60 atoms): 512 s on 16 vCPUs (AMD EPYC).", "r²SCAN+rVV10 single points in our DFT code, with a search for lower electronic states (60 atoms): 28 s on 16 vCPUs (AMD EPYC).", "LDA relaxation of the unit cell in our DFT code, with starts or steps proposed by the learned potential PET-MAD, and its Berry phases, 2 runs (4 atoms): 22 to 40 s each on 8 vCPUs (AMD EPYC).", "LDA single points in our DFT code, with a search for lower electronic states (60 atoms): 19 s on 16 vCPUs (AMD EPYC).", "HSE06 relaxation of the unit cell in our DFT code, with starts or steps proposed by the learned potential PET-MAD, 2 runs (4 atoms): 25 to 41 s each on 8 vCPUs (AMD EPYC).", "HSE06 single points in our DFT code, with a search for lower electronic states (60 atoms): 21 s on one H200.", "r²SCAN relaxation of the unit cell in our DFT code, with starts or steps proposed by the learned potential PET-MAD, and its Berry phases, 2 runs (4 atoms): 22 to 24 s each on 8 vCPUs (AMD EPYC).", "r²SCAN relaxations and elastic bands of a clean wall in our DFT code, with starts or steps proposed by the learned potential PET-MAD (60 atoms): 590 s on 16 vCPUs (Intel Xeon).", "r²SCAN single points in our DFT code, with a search for lower electronic states (60 atoms): 29 s on 16 vCPUs (AMD EPYC).", "PBEsol relaxation of the unit cell in our DFT code, with starts or steps proposed by the learned potential PET-MAD, and its Berry phases, 2 runs (4 atoms): 19 to 31 s each on 8 vCPUs (AMD EPYC).", "PBEsol relaxations and elastic bands of a clean wall in our DFT code, with starts or steps proposed by the learned potential PET-MAD (60 atoms): 451 s on 16 vCPUs (AMD EPYC).", "PBEsol single points in our DFT code, with a search for lower electronic states (60 atoms): 22 s on 16 vCPUs (AMD EPYC)."]}